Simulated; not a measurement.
{"formula": "Cs2NaPCl6", "space_group": "Fm-3m", "property": "band gap", "method": {"name": "HSE06, without phonons or spin–orbit coupling, but for the values that name the coupling", "program": "dft", "known_error": "In our tests on 150 semiconductors to which it gave 1 to 4 eV, HSE06 missed the measured gap by 0.3 eV on average, and was up to about 1 eV too narrow in ionic ones."}, "values": {"band_gap_eV": 3.45, "gap_type": "indirect", "valence_top_at": "W", "conduction_bottom_at": "L", "least_direct_gap_eV": 3.66, "least_direct_gap_at": "L", "band_gap_with_spin_orbit_eV": 3.45}, "structure": {"cell": {"a": 10.309}, "sites": [["Cs", "8c", 0.25, 0.25, 0.25], ["Na", "4a", 0, 0, 0], ["P", "4b", 0.5, 0.5, 0.5], ["Cl", "24e", 0.2651, 0, 0]], "relaxed_in": "r²SCAN+rVV10", "starting_structure": "a calculated one from the Alexandria database"}, "ground_state": {"method": "r²SCAN+rVV10", "program": "dft", "energy_above_hull_meV_per_atom": 33, "band_gap_eV": 2.84, "magnetic_order": "none"}, "notes_on_the_results": {"notes": ["Spin–orbit coupling doesn't change the gap in r²SCAN on this structure, and so is taken not to change HSE06's."]}, "run_times": {"this_property": ["HSE06 single point (10 atoms, 4×4×4 k-mesh): 15 s on 16 vCPUs (Intel Xeon).", "r²SCAN single point, 2 runs (10 atoms): 8 s (5×5×5 k-mesh) and 11 s (4×4×4 k-mesh) on 4 vCPUs (Intel Xeon).", "r²SCAN single point with band energies, 2 runs (10 atoms, 4×4×4 k-mesh): 11 s (bands at 13 k-points) and 13 s (bands at 22 k-points) on 4 vCPUs (Intel Xeon).", "r²SCAN+SOC single point with band energies (10 atoms, 4×4×4 k-mesh, with a search for the band edges over many further k-points): 10 s on 16 vCPUs (Intel Xeon).", "Together these used 9.5 vCPU-minutes.", "Of these, the runs added for a study of the band edges with spin–orbit coupling (methods run: r²SCAN, r²SCAN+SOC) used 5.5 vCPU-minutes.", "A calculation may also rest on runs that weren't added for it."]}}